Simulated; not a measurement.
{"material": "amorphous Mg₂Y₂O₅ on monolayer WSe₂", "family": "amorphous insulators on monolayer channels", "design": {"channel": "WSe2", "host": "Mg", "guest": "Y", "share": 0.5, "nitrogen": 0}, "what": "one cell of amorphous Mg₂Y₂O₅", "formula": "Mg24Y24O60", "method": "Quenched from the melt with the learned potential PET-MAD, which also gave the vibrations, and relaxed with its cell in r²SCAN (our DFT code). The gap with vibrations is from one snapshot, so its difference from the gap at rest is noisy. A gap is at Γ. It passes over one filled level for every 20 anions, and up to as many empty ones that are spread over fewer than ten atoms. The optical permittivity is from r²SCAN in VASP.", "check_against_measurements": {"summary": "This method failed its check, against 20 barriers for holes by photoemission on MoS₂ and WS₂ of one or more layers. A change of insulator was 1.31 eV off (root mean square), where 0.5 was allowed and predicting no change gives 1.28. The values were 1.0 eV off, and the worst, one each of TiO₂ and ZnO, 2.5 eV. Three changes of channel on silica were 0.95 eV off, against 0.57. Six conduction edges by internal photoemission were from 0.4 eV too low to 1.4 eV too high. These figures are from before hydrogen was tethered to the anions in the melt. The channel's gap, which the barrier for electrons subtracts, is unchecked, as are the density, the permittivity and the bonds.", "properties": {}}, "caveats": ["By our own rule, a cell is partly crystallised if its cations' strongest Bragg peak is over half a perfect crystal's. Glassy ones have 0.15 to 0.4 of it, and some lie between.", "The hybrid's gaps of these glasses can miss those of real films by about 2 eV either way. Silica's is 9.9 eV against a measured 8.9 (Afanas'ev and Stesmans, 2000)."], "quench_ps": 13.8, "partly_crystallised": false, "density_g_cm3": 4.229, "optical_permittivity_zz": 3.458, "gap_ev": {"r2scan": 3.824, "hse06": 4.777, "dielectric_dependent_pbe0": 5.862, "dielectric_dependent_pbe0_with_vibrations": 5.763}, "cations": {"Mg": {"anions_around": 4.542, "median_bond_angstrom": 2.012}, "Y": {"anions_around": 6.333, "median_bond_angstrom": 2.283}}, "largest_force_left_ev_angstrom": 0.023, "structure_from_learned_potential": {"lattice_angstrom": [[11.311, 0.0, 0.0], [0.0, 11.311, 0.0], [0.0, 0.0, 11.311]], "sites_fractional": [["O", 0.8601, 0.959, 0.9153], ["O", 0.9174, 0.4809, 0.7418], ["O", 0.4751, 0.7402, 0.6127], ["Y", 0.948, 0.0144, 0.0781], ["O", 0.9163, 0.434, 0.0827], ["O", 0.5161, 0.3509, 0.6599], ["Y", 0.0192, 0.3141, 0.7691], ["Y", 0.7268, 0.8162, 0.9953], ["Mg", 0.2783, 0.7095, 0.361], ["O", 0.3218, 0.4054, 0.0733], ["Mg", 0.0726, 0.5481, 0.334], ["O", 0.6767, 0.5047, 0.7949], ["O", 0.0016, 0.1218, 0.7224], ["Y", 0.2395, 0.8002, 0.002], ["Y", 0.1806, 0.0599, 0.7125], ["O", 0.4073, 0.2058, 0.1685], ["Mg", 0.0131, 0.3018, 0.1563], ["Y", 0.5867, 0.3441, 0.4734], ["O", 0.9731, 0.7652, 0.6469], ["O", 0.6664, 0.378, 0.0478], ["Mg", 0.0765, 0.8284, 0.5174], ["Mg", 0.8158, 0.3052, 0.0133], ["Mg", 0.5617, 0.6743, 0.1924], ["Y", 0.7326, 0.4881, 0.1992], ["O", 0.7281, 0.6817, 0.6079], ["O", 0.2136, 0.9258, 0.5659], ["Mg", 0.8269, 0.8163, 0.5598], ["O", 0.5712, 0.5367, 0.4878], ["O", 0.6354, 0.097, 0.2174], ["O", 0.2366, 0.8226, 0.232], ["Mg", 0.4437, 0.5332, 0.3593], ["O", 0.1769, 0.9005, 0.8222], ["O", 0.3104, 0.1068, 0.8453], ["O", 0.9875, 0.6639, 0.2249], ["Y", 0.0444, 0.5774, 0.6263], ["O", 0.322, 0.534, 0.6752], ["Mg", 0.4954, 0.352, 0.0897], ["O", 0.5261, 0.4928, 0.2105], ["O", 0.45, 0.9869, 0.6766], ["Mg", 0.6257, 0.5179, 0.9525], ["O", 0.768, 0.376, 0.5541], ["O", 0.5643, 0.9692, 0.8922], ["O", 0.4615, 0.5414, 0.8932], ["Y", 0.2423, 0.0417, 0.222], ["Mg", 0.4887, 0.137, 0.3016], ["Mg", 0.9239, 0.992, 0.3439], ["Mg", 0.6651, 0.9319, 0.2691], ["O", 0.1522, 0.1994, 0.1223], ["O", 0.6766, 0.8892, 0.4417], ["O", 0.3475, 0.9678, 0.0541], ["Y", 0.2865, 0.2343, 0.9847], ["O", 0.0897, 0.3712, 0.5874], ["Mg", 0.3843, 0.9539, 0.8597], ["Y", 0.5209, 0.5573, 0.6875], ["O", 0.8505, 0.1327, 0.4087], ["O", 0.0488, 0.8336, 0.036], ["Y", 0.2694, 0.5191, 0.8702], ["Y", 0.292, 0.3628, 0.5825], ["O", 0.0658, 0.3704, 0.3049], ["O", 0.3704, 0.7822, 0.8489], ["Y", 0.3682, 0.0375, 0.4991], ["Y", 0.7338, 0.3414, 0.7352], ["Mg", 0.8319, 0.0782, 0.7828], ["Mg", 0.5832, 0.7241, 0.463], ["O", 0.4154, 0.9811, 0.3131], ["O", 0.9383, 0.5339, 0.455], ["O", 0.5443, 0.1503, 0.464], ["O", 0.1717, 0.685, 0.4978], ["O", 0.1429, 0.6535, 0.7852], ["Y", 0.2847, 0.7554, 0.675], ["O", 0.7488, 0.348, 0.3276], ["Mg", 0.7598, 0.5547, 0.4868], ["Y", 0.5246, 0.0625, 0.0543], ["O", 0.8802, 0.1898, 0.1296], ["O", 0.5843, 0.8573, 0.1379], ["Y", 0.9325, 0.3374, 0.4511], ["O", 0.314, 0.1816, 0.6241], ["O", 0.8769, 0.698, 0.9064], ["O", 0.3923, 0.3752, 0.417], ["Y", 0.9962, 0.8295, 0.8273], ["Y", 0.5962, 0.8628, 0.7168], ["O", 0.6798, 0.156, 0.7023], ["O", 0.6332, 0.7328, 0.8509], ["Mg", 0.4867, 0.7051, 0.9407], ["O", 0.454, 0.712, 0.3367], ["Y", 0.7086, 0.0653, 0.5292], ["O", 0.7169, 0.6463, 0.3284], ["O", 0.2655, 0.1598, 0.3715], ["O", 0.8534, 0.249, 0.8594], ["O", 0.7751, 0.9432, 0.6676], ["O", 0.9376, 0.8428, 0.4206], ["Mg", 0.0689, 0.8175, 0.2128], ["Mg", 0.852, 0.7473, 0.301], ["Y", 0.2646, 0.3278, 0.2699], ["Mg", 0.7684, 0.1925, 0.2609], ["O", 0.4062, 0.706, 0.0912], ["Mg", 0.3158, 0.5656, 0.1338], ["O", 0.1906, 0.3435, 0.8471], ["Y", 0.9905, 0.6084, 0.0364], ["O", 0.831, 0.9037, 0.1997], ["O", 0.4881, 0.2274, 0.9455], ["O", 0.2563, 0.5449, 0.2969], ["Y", 0.4821, 0.1721, 0.7516], ["Mg", 0.7939, 0.6245, 0.7675], ["O", 0.0563, 0.9898, 0.2399], ["Mg", 0.4141, 0.8439, 0.2056], ["O", 0.6842, 0.6364, 0.0702], ["O", 0.182, 0.6098, 0.0265]]}, "structure_after_r2scan": {"lattice_angstrom": [[11.065, -0.129, 0.058], [-0.129, 11.48, -0.005], [0.058, -0.005, 11.367]], "sites_fractional": [["O", 0.8692, 0.9615, 0.9132], ["O", 0.9316, 0.4866, 0.7418], ["O", 0.4854, 0.7434, 0.6191], ["Y", 0.9689, 0.0309, 0.068], ["O", 0.9195, 0.4288, 0.0844], ["O", 0.5163, 0.3495, 0.6672], ["Y", 0.0177, 0.3205, 0.767], ["Y", 0.7515, 0.8111, 0.0102], ["Mg", 0.2754, 0.7082, 0.3596], ["O", 0.313, 0.3984, 0.0895], ["Mg", 0.0652, 0.5377, 0.3184], ["O", 0.6846, 0.5117, 0.7946], ["O", 0.9955, 0.1339, 0.7125], ["Y", 0.2408, 0.7928, 0.0117], ["Y", 0.1737, 0.0649, 0.707], ["O", 0.4029, 0.1999, 0.1696], ["Mg", 0.013, 0.296, 0.1503], ["Y", 0.5873, 0.3405, 0.4782], ["O", 0.9701, 0.7571, 0.647], ["O", 0.6648, 0.3838, 0.0469], ["Mg", 0.0753, 0.8256, 0.5173], ["Mg", 0.8118, 0.3041, 0.0138], ["Mg", 0.5638, 0.6699, 0.1973], ["Y", 0.7328, 0.4844, 0.2033], ["O", 0.7305, 0.6746, 0.6042], ["O", 0.2003, 0.9363, 0.5623], ["Mg", 0.825, 0.8144, 0.5608], ["O", 0.5702, 0.5312, 0.4929], ["O", 0.6372, 0.0927, 0.2119], ["O", 0.2312, 0.8184, 0.2306], ["Mg", 0.4424, 0.533, 0.3671], ["O", 0.182, 0.9084, 0.8195], ["O", 0.2981, 0.1142, 0.846], ["O", 0.9799, 0.6588, 0.2215], ["Y", 0.0639, 0.5775, 0.6222], ["O", 0.3239, 0.5389, 0.675], ["Mg", 0.492, 0.3547, 0.0897], ["O", 0.522, 0.4901, 0.2156], ["O", 0.4241, 0.9737, 0.6737], ["Mg", 0.6342, 0.5255, 0.9533], ["O", 0.7717, 0.3736, 0.5607], ["O", 0.5424, 0.0033, 0.8749], ["O", 0.466, 0.5507, 0.8991], ["Y", 0.2438, 0.0392, 0.2163], ["Mg", 0.4926, 0.1317, 0.2986], ["Mg", 0.9206, 0.9857, 0.3393], ["Mg", 0.6665, 0.9307, 0.2619], ["O", 0.1292, 0.1742, 0.0913], ["O", 0.683, 0.8877, 0.4334], ["O", 0.3467, 0.9639, 0.0536], ["Y", 0.2784, 0.2432, 0.9787], ["O", 0.0956, 0.372, 0.5865], ["Mg", 0.3603, 0.9584, 0.8647], ["Y", 0.5288, 0.5653, 0.6874], ["O", 0.8526, 0.1285, 0.4045], ["O", 0.0476, 0.8288, 0.0339], ["Y", 0.2724, 0.5333, 0.8646], ["Y", 0.2999, 0.3633, 0.5986], ["O", 0.0652, 0.3598, 0.2996], ["O", 0.374, 0.7858, 0.8569], ["Y", 0.3597, 0.0406, 0.4945], ["Y", 0.7217, 0.3401, 0.7395], ["Mg", 0.831, 0.0789, 0.781], ["Mg", 0.5886, 0.7234, 0.4657], ["O", 0.4137, 0.9784, 0.3118], ["O", 0.9466, 0.5268, 0.4532], ["O", 0.5447, 0.1483, 0.4607], ["O", 0.1867, 0.6976, 0.5089], ["O", 0.1475, 0.6669, 0.7857], ["Y", 0.2942, 0.7773, 0.6748], ["O", 0.7439, 0.3436, 0.331], ["Mg", 0.7647, 0.5503, 0.4876], ["Y", 0.5205, 0.0701, 0.0487], ["O", 0.8741, 0.188, 0.1255], ["O", 0.5867, 0.8521, 0.1328], ["Y", 0.9384, 0.3326, 0.4558], ["O", 0.315, 0.1804, 0.6227], ["O", 0.8808, 0.6927, 0.9035], ["O", 0.3896, 0.3745, 0.4257], ["Y", 0.0038, 0.8239, 0.8263], ["Y", 0.5893, 0.8738, 0.732], ["O", 0.6773, 0.1531, 0.6965], ["O", 0.6383, 0.756, 0.8665], ["Mg", 0.492, 0.7139, 0.9512], ["O", 0.4558, 0.7105, 0.3411], ["Y", 0.7092, 0.061, 0.5259], ["O", 0.7147, 0.6384, 0.3325], ["O", 0.2585, 0.1554, 0.3667], ["O", 0.8475, 0.2524, 0.8586], ["O", 0.7715, 0.9418, 0.6651], ["O", 0.9393, 0.8386, 0.4174], ["Mg", 0.0569, 0.8184, 0.2099], ["Mg", 0.8462, 0.7447, 0.3026], ["Y", 0.2689, 0.3265, 0.2807], ["Mg", 0.7693, 0.191, 0.2625], ["O", 0.4051, 0.701, 0.0992], ["Mg", 0.3137, 0.5592, 0.1382], ["O", 0.1956, 0.3557, 0.8397], ["Y", 0.987, 0.6032, 0.0341], ["O", 0.8344, 0.894, 0.1972], ["O", 0.483, 0.2355, 0.9455], ["O", 0.2512, 0.5441, 0.3022], ["Y", 0.4774, 0.1623, 0.7559], ["Mg", 0.8135, 0.6218, 0.756], ["O", 0.0551, 0.9891, 0.2348], ["Mg", 0.4165, 0.8407, 0.2084], ["O", 0.6966, 0.6334, 0.0783], ["O", 0.1815, 0.6041, 0.0278]]}, "run_times": ["r²SCAN and HSE06 on the channel in our DFT code, 2 runs (3 to 12 atoms): 24 to 45 s each on 16 vCPUs (AMD EPYC, Intel Xeon).", "melt, quench and vibrations of the glass with PET-MAD, 6 runs (108 atoms): 1,428 to 1,977 s each on 4 vCPUs (AMD EPYC).", "r²SCAN relaxation of the glass in our DFT code, 6 runs (108 atoms): 84 to 479 s each on 16 vCPUs (AMD EPYC, Intel Xeon).", "levels of the glass in our DFT code, once with HSE06 and twice with dielectric-dependent PBE0, 6 runs (108 atoms): 195 to 563 s each on 16 vCPUs (AMD EPYC, Intel Xeon).", "melt and quench of the film with PET-MAD, 16 runs (147 atoms): 1,345 to 2,905 s each on 4 vCPUs (AMD EPYC, Intel Xeon).", "relaxation of the sheet on the film with PET-MAD and D3, 16 runs (183 atoms): 555 to 850 s each on 4 vCPUs (AMD EPYC).", "r²SCAN+rVV10 relaxation of the stack in our DFT code, 16 runs (183 atoms): 96 to 164 s each on 16 vCPUs (AMD EPYC, Intel Xeon)."]}